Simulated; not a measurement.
{"formula": "SrLaTi2O6", "space_group": "Pc", "property": "Bader charges", "method": {"name": "r²SCAN+U (U = 1.4 eV on Ti), with Bader's analysis of the density", "program": "our DFT code", "known_error": "In our tests on over 100 crystals, our DFT code's and VASP's mean charges of an element differed by 0.01 e in the median, and by about 0.3 e at most, in perchlorates, where our DFT code's match a calculation with all the electrons."}, "notes": ["Sites are numbered by element in the order of the structure's list, and are given only where an element's atoms differ by 0.05 e or more.", "A Bader charge is not an oxidation state: in a salt it's usually smaller, and in an alloy it also counts how the atoms share the space.", "Our own script averages the atoms' charges, and gives any maximum of the density on a bond between two like atoms of a non-metal or metalloid to those atoms.", "The remaining notes are on the crystal's structure and ground state.", "r²SCAN+U can choose the wrong magnetic order, or give one to a crystal that really has none.", "A U can give moments to a compound with one d electron that really has none, as it does the metal SrVO₃, and VO₂, whose ions really pair.", "With a U, an order of the d orbitals can distort a crystal far more than it really does."], "structure": {"cell": {"a": 5.573, "b": 5.553, "c": 9.635, "beta": 124.87}, "sites": [["Sr", "2a", 0, 0.2283, 0], ["La", "2a", 0.4927, 0.2788, 0.4989], ["Ti", "2a", 0.2474, 0.248, 0.7501], ["Ti", "2a", 0.7456, 0.2495, 0.2488], ["O", "2a", 0.0036, 0.4763, 0.7789], ["O", "2a", 0.0721, 0.0292, 0.2838], ["O", "2a", 0.4387, 0.4817, 0.2201], ["O", "2a", 0.4959, 0.0314, 0.7149], ["O", "2a", 0.5446, 0.26, 0.9942], ["O", "2a", 0.9354, 0.2428, 0.5045]], "relaxed_in": "r²SCAN+U (U = 1.4 eV on Ti)", "starting_structure": "a guess, made by putting other elements into another crystal's structure, and relaxing or resizing it with learned potentials"}, "values": {"mean_charges_e": {"Sr": 1.61, "La": 2.14, "Ti": 2.21, "O": -1.36}, "charges_of_unlike_sites_e": {"Ti1": 2.32, "Ti2": 2.11}, "mean_basin_volumes_Å3": {"Sr": 15.4, "La": 17.7, "Ti": 7.2, "O": 12.5}}, "ground_state": {"method": "r²SCAN+U", "program": "our DFT code", "energy_above_hull_meV_per_atom": 4, "magnetic_order": "ferromagnetic"}, "notes_on_the_results": {"notes": ["The remaining notes are on the crystal's structure and ground state.", "The crystal's relaxation began in space group Pmn2_1 with 20 atoms in the primitive cell, and didn't keep that symmetry."]}, "run_times": {"this_property": ["Our DFT code, r²SCAN+U single point with Bader charges (20 atoms, 392 k-points, spin-polarised): 1.9 min on 16 vCPUs (AMD EPYC)."]}}